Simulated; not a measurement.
{"what": "The passage of one Ni atom through graphene with no defect, at 2% biaxial tension.", "series": ["Metals through graphene with no defect, at 2% biaxial tension (the metal changes)", "Ni through graphene with no defect, under biaxial tension (the strain changes)"], "method": "Plane-wave PAW DFT in our DFT code, with a smooth cutoff about 480 eV, Gaussian smearing of 0.05 eV, a dipole correction and a search for lower electronic states at each minimum and top. Structures, and every value that names no other method, are from r²SCAN+rVV10 on a shifted 2×2 k-mesh, at its own lattice constant. The values of HSE06+rVV10, rev-vdW-DF2, RPBE are single points at those structures, and not their own minima or saddles. HSE06's rVV10 has our DFT code's own fitted damping. RPBE has no dispersion. Each value under energies includes the change that r²SCAN+rVV10 gave on a shifted 4×4 k-mesh. The periodic cell is neutral, with one guest, and the sheet free-standing, with no substrate, metal film or field. Energies are static, with no zero-point or thermal terms, and with collinear spin and no spin–orbit coupling.", "search": "The learned potential PET-MAD-S 1.6 proposed the structures: it dropped the atom on up to ten spots of each face (or of one, where they're alike) and put it at 16 random places in the sheet, all within 2.3 Å of the cell's middle, and relaxed 8 ways through, of which 1 had its minima relaxed in DFT. The minima and tops given here were then relaxed in r²SCAN+rVV10, with every atom free and the cell fixed, the tops by a climbing elastic band. The atom was also dropped on any of the usual sites that those lacked in r²SCAN+rVV10 itself. The path is the lowest over all those hops, which may be joined through copies by symmetry. Hops that looked far lower than the highest weren't climbed. No path was tried on which the atom stays behind in place of one of the sheet's, so a lower route may exist.", "lab_check": "The barriers are unchecked, as we found no measured one for a metal's passage through a known opening. Against related measurements, mostly on supported sheets or bulk crystals, r²SCAN+rVV10 missed two of our marks. Taking a top under the free atom's energy plus 0.3 eV as passable, it gave 4 of 5 reported outcomes (3 of them inferred with DFT's help), but not the only one that was blocked, Au at bilayer silica. For K on graphene it gave a binding 46% (0.46 eV) stronger, and a height just over 7% lower, than those on graphite, against marks of 25% and 7%. It met our marks on 6 bond lengths in graphene's holes (1.2% off on average; 4 are EXAFS fits of N-doped carbon powders) and on adatoms' sites and magnetism (5 of 6 right, but not Co's site).", "known_errors": "The search can miss a lower path or minimum. A second one, with other random starts and twice the effort, moved 5 of 58 random cases' barriers by over 0.1 eV: one down by 0.4 eV (53%), and four up by 8 to 14%. Another learned potential led DFT to a barrier over 0.1 eV lower in 2 of 27 (by 4 to 5%), and to such a deeper minimum in 1 of 28 (by 7% of its binding). Cells about twice as large moved 10 barriers by 0.05 eV on average (1.5% of their mean, but 45% of the smallest), and their binding energies by up to 7%, though the cases that depend most on the k-mesh weren't among them. In 4 cases VASP, on the same structures, differed by up to 0.02 eV in the barrier (at most 8%) and up to 0.13 eV in the binding energy (29% of that one).", "definitions": "A minimum counts if the guest has pulled none of the sheet's atoms from its place, or else only where no other was found. A landing is the lowest such one that an atom dropped from that side relaxed into, which can lie within the sheet, or at which the proposed paths stopped at over 0.5 Å from the middle on that side, if the way from there has the same top. A barrier is the path's top over that landing, so it leaves out the energy to get away again afterwards. The binding energy is the free atom's and the empty sheet's, less that of the deepest minimum that counts, which needn't lie on the path. A height is over the sheet's middle plane, as that lies about the atom. The solid metal is fcc Ni.", "empty_sheet": {"cell": "C72", "unstrained_lattice_constant_A": 2.455, "faces_are_alike": true, "widest_straight_channel_radius_to_the_nuclei_A": 1.45, "buckling_A": 0.0, "cell_moment_muB": {"r²SCAN+rVV10": 0.0, "HSE06+rVV10": 0.0, "rev-vdW-DF2": 0.0, "RPBE": 0.0}, "work_function_of_the_upper_face_eV": 4.44}, "free_atom_moment_muB": {"r²SCAN+rVV10": 2.0, "HSE06+rVV10": 2.0, "rev-vdW-DF2": 2.0, "RPBE": 2.0}, "energies": {"barrier_from_above_eV": {"r²SCAN+rVV10": 6.86, "HSE06+rVV10": 7.23, "rev-vdW-DF2": 7.03, "RPBE": 7.31}, "binding_energy_eV": {"r²SCAN+rVV10": 1.43, "HSE06+rVV10": 0.79, "rev-vdW-DF2": 1.72, "RPBE": 0.98}, "top_over_the_free_atom_eV": {"r²SCAN+rVV10": 5.44, "HSE06+rVV10": 6.44, "rev-vdW-DF2": 5.3, "RPBE": 6.33}, "deepest_minimum_over_the_solid_metal_eV": {"r²SCAN+rVV10": 3.42}, "top_over_the_solid_metal_eV": {"r²SCAN+rVV10": 10.28}}, "agreement": {"barrier_from_above": "The 4 functionals span 0.45 eV (7% of r²SCAN+rVV10's value), and agree on the sign.", "binding_energy": "The 4 functionals span 0.93 eV (65% of r²SCAN+rVV10's value), and agree on the sign.", "top_over_the_free_atom": "The 4 functionals span 1.14 eV (21% of r²SCAN+rVV10's value), and agree on the sign."}, "rates": {"about": "log₁₀ of the passages a second of an atom at the upper landing, by Arrhenius's law with an assumed, and not calculated, attempt frequency of 10¹³ per second. It leaves out getting away on the far side, and the atom's leaving by easier ways.", "at_100_C": {"r²SCAN+rVV10": -79.7, "HSE06+rVV10": -84.6, "rev-vdW-DF2": -81.9, "RPBE": -85.7, "spread_in_decades": 6.1}, "at_400_C": {"r²SCAN+rVV10": -38.4, "HSE06+rVV10": -41.1, "rev-vdW-DF2": -39.6, "RPBE": -41.7, "spread_in_decades": 3.4}}, "landing_from_above": {"height_A": 1.48, "nearest_neighbours_A": {"C": [2.08, 2.08, 2.09, 2.09, 2.09, 2.09]}, "guest_hirshfeld_moment_muB": 0.0, "guest_bader_charge_e": 0.5, "largest_move_of_a_sheet_atom_A": 0.03, "cell_moment_muB": {"r²SCAN+rVV10": 0.0, "HSE06+rVV10": 0.0, "rev-vdW-DF2": 0.0, "RPBE": 0.0}, "work_function_of_the_upper_face_eV": 4.06}, "top_of_the_path": {"height_A": 0.2, "nearest_neighbours_A": {"C": [1.73, 1.73, 1.76, 1.76, 1.99, 1.99]}, "guest_hirshfeld_moment_muB": 0.0, "guest_bader_charge_e": 0.64, "sheet_bonds_opened": ["C–C from 1.45 to 2.42 Å", "C–C from 1.45 to 2.42 Å"], "largest_move_of_a_sheet_atom_A": 1.07, "cell_moment_muB": {"r²SCAN+rVV10": 0.0, "HSE06+rVV10": 0.0, "rev-vdW-DF2": 0.0, "RPBE": 0.0}, "work_function_of_the_upper_face_eV": 4.42, "energy_of_bending_the_sheet_alone_eV": 10.27}, "path": {"about": "From above to below, in r²SCAN+rVV10, without the finer mesh. Energies count from the landing from above, and the images' include the smearing's entropy.", "steps": [{"minimum_eV": 0.0, "height_A": 1.48, "nearest_neighbours_A": {"C": [2.08, 2.08, 2.09, 2.09, 2.09, 2.09]}}, {"hop": "climbed", "top_eV": 6.87, "images_height_A": [1.48, 1.43, 1.09, 0.2, -0.88, -1.48, -1.48], "images_eV": [0.0, 0.33, 3.44, 6.87, 5.81, 0.61, 0.0], "images_cell_moment_muB": [0, 0, 0, 0, 0, 0, 0]}, {"minimum_eV": 0.0, "height_A": -1.48, "nearest_neighbours_A": {"C": [2.08, 2.08, 2.09, 2.09, 2.09, 2.09]}}]}, "structures": {"about": "Cartesian positions in Å, from r²SCAN+rVV10, of the guest and of 24 of the sheet's atoms about its way.", "cell": [[15.023, 0.0, 0.0], [-7.512, 13.01, 0.0], [0.0, 0.0, 14.0]], "empty": ["C 0.00 1.45 0.00", "C 1.25 0.72 0.00", "C -1.25 3.61 0.00", "C 0.00 2.89 0.00", "C 2.50 -2.89 0.00", "C 1.25 -0.72 0.00", "C 2.50 -1.45 0.00", "C 2.50 1.45 0.00", "C 3.76 0.72 0.00", "C 1.25 3.61 0.00", "C 2.50 2.89 0.00", "C 3.76 -0.72 0.00", "C -3.76 0.72 0.00", "C -2.50 -2.89 0.00", "C -1.25 -3.61 0.00", "C -3.76 -0.72 0.00", "C -2.50 -1.45 0.00", "C -2.50 1.45 0.00", "C -1.25 0.72 0.00", "C -2.50 2.89 0.00", "C 0.00 -2.89 0.00", "C 1.25 -3.61 0.00", "C -1.25 -0.72 0.00", "C 0.00 -1.45 0.00"], "landing_from_above": ["Ni 0.00 0.00 1.47", "C 0.00 1.46 -0.02", "C 1.27 0.73 -0.02", "C -1.25 3.62 0.00", "C 0.00 2.91 0.00", "C 2.51 -2.90 0.01", "C 1.27 -0.73 -0.02", "C 2.52 -1.46 0.00", "C 2.52 1.46 0.00", "C 3.76 0.73 0.00", "C 1.25 3.62 0.00", "C 2.51 2.90 0.00", "C 3.76 -0.73 0.01", "C -3.76 0.72 0.00", "C -2.51 -2.90 0.00", "C -1.25 -3.62 0.00", "C -3.76 -0.73 0.00", "C -2.52 -1.46 0.00", "C -2.52 1.46 0.00", "C -1.27 0.73 -0.02", "C -2.51 2.90 0.00", "C 0.00 -2.91 0.00", "C 1.25 -3.62 0.00", "C -1.27 -0.73 -0.02", "C 0.00 -1.46 -0.02"], "top_of_the_path": ["Ni -0.39 0.00 -0.03", "C 0.26 1.60 0.06", "C 1.41 0.81 0.15", "C -1.25 3.60 -0.11", "C 0.07 2.95 -0.01", "C 2.57 -2.93 0.15", "C 1.41 -0.81 0.15", "C 2.63 -1.48 0.20", "C 2.63 1.48 0.20", "C 3.84 0.73 0.22", "C 1.32 3.67 0.08", "C 2.57 2.93 0.15", "C 3.84 -0.73 0.22", "C -3.93 0.74 -0.38", "C -2.55 -2.91 -0.24", "C -1.25 -3.60 -0.11", "C -3.93 -0.74 -0.38", "C -2.73 -1.51 -0.56", "C -2.74 1.51 -0.56", "C -1.74 0.66 -0.94", "C -2.55 2.91 -0.24", "C 0.07 -2.95 -0.01", "C 1.32 -3.66 0.08", "C -1.74 -0.66 -0.95", "C 0.26 -1.60 0.06"]}, "run_times": ["relaxation with r²SCAN+rVV10 in our DFT code (2 atoms): 4 s on 8 vCPUs (AMD EPYC).", "starting structures, relaxed by the learned potential PET-MAD-S 1.6 (72 atoms): 87 s on 4 vCPUs (AMD EPYC).", "r²SCAN+rVV10 relaxations in our DFT code, with searches for lower electronic states, 6 runs (72 to 73 atoms): 101 to 820 s each on 16 vCPUs (AMD EPYC, AMD EPYC 9755, Intel Xeon).", "a search for resting places and paths, by the learned potential PET-MAD-S 1.6 (73 atoms): 293 s on 8 vCPUs (Intel Xeon).", "r²SCAN+rVV10 climbing elastic band in our DFT code, with a search for lower electronic states at its top (73 atoms): 708 s on 16 vCPUs (Intel Xeon).", "single points in our DFT code, with searches for lower electronic states, by r²SCAN+rVV10, rev-vdW-DF2, RPBE, 4 runs (1 to 73 atoms): 107 to 1,309 s each on 16 vCPUs (AMD EPYC, Intel Xeon).", "HSE06+rVV10 single point in our DFT code, started from r²SCAN+rVV10's, with searches for lower electronic states, 2 runs (73 atoms): 851 to 1,169 s each on 16 vCPUs (Intel Xeon).", "single points in our DFT code, with searches for lower electronic states, by r²SCAN+rVV10 (72 atoms): 181 s on 16 vCPUs (Intel Xeon).", "HSE06+rVV10 single point in our DFT code, started from r²SCAN+rVV10's, with searches for lower electronic states (1 atoms): 30 s on one H200.", "HSE06+rVV10 single point in our DFT code, started from r²SCAN+rVV10's, with searches for lower electronic states (72 atoms): 36 s on one H100.", "r²SCAN+rVV10 relaxation of the solid metal in our DFT code (1 atoms): 8 s on 8 vCPUs (AMD EPYC)."]}